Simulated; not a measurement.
{"formula": "HoNbO4", "space_group": "C2/c", "property": "lattice thermal conductivity", "of": {"temperature_K": 600}, "method": {"name": "the phonons' Boltzmann equation with three-phonon, four-phonon and isotope scattering, and wave-like tunnelling between branches, on forces from r²SCAN", "program": "Our DFT code, phono3py 4.13 and FourPhonon 1.3, with our own scripts for the force constants", "known_error": "In our test of r²SCAN near 300 K on 7 crystals with such strongly damped phonons, it was typically a factor of 1.4 from the measured value, and mostly too low."}, "notes": ["The crystal is taken as perfectly ordered, and any mixing of its elements on one kind of site, as in a solid solution, would usually lower the conductivity, and greatly if their masses differ widely.", "The conductivity is a mean over directions, for the perfect lattice as it is at 0 K, whether or not that survives to this temperature.", "The force constants were fitted to the forces in 118 randomly displaced supercells, with Born charges found by perturbation theory in our DFT code with r²SCAN.", "The strongest bonds set the cubic forces' share, which says little of a loosely held atom.", "The carriers' medians are weighted by the heat that each mode carries, and that of the free path needn't be the product of the other two. These medians follow whichever modes still carry the heat, so more scattering can raise them.", "Branches are counted from the lowest at each wavevector.", "The phonons' mesh has 770 wavevectors, and a listed mode's share of the heat is that of all its equivalent wavevectors together. The modes nearest Γ also stand for the longer waves that the mesh misses, so their shares, and those of the lowest frequencies, depend on the mesh.", "Tunnelling between branches is in the conductivity, and is left out of the shares of the heat and of the medians.", "The 4f levels of Ho, which scatter phonons and hold heat in a real crystal, are left out.", "An element's sites are numbered in the order in which the structure lists them.", "Wavevectors q are in the reciprocal axes of the conventional cell. After ≡ comes the shortest equivalent one.", "Our tests of these vibrations against measurement had no crystal with a partly filled 4f shell in the core.", "The remaining notes are on the crystal's structure and ground state.", "Ho is calculated as trivalent, with its 4f electrons held in the core, so their moment and levels are left out. Its PAW file is pslibrary's, regenerated with an added f projector that was set by agreement with VASP.", "The gap in r²SCAN is usually too narrow, but the 4f levels that are left out, above all Pr's and Tb's, can really lie inside a wide gap, and make the real one narrower still."], "caution": "Some of these results are doubtful; see the notes after them.", "values": {"conductivity_W_per_m_K": 2.8, "conductivity_by_axis_W_per_m_K": {"a": 3.0, "b": 2.4, "c": 3.0}, "isotopically_pure_conductivity_W_per_m_K": 2.8, "conductivity_in_100_nm_grains_W_per_m_K": 2.4, "conductivity_by_axis_within_one_100_nm_grain_W_per_m_K": {"a": 2.6, "b": 2.1, "c": 2.6}, "frequency_below_which_heat_is_carried_in_100_nm_grains_cm-1": {"50%": 83, "90%": 411}, "percent_of_heat_by_the_lowest_three_branches_in_100_nm_grains": 62, "lattice_thermal_diffusivity_mm2_per_s": 0.87, "isochoric_heat_capacity_MJ_per_m3_K": 3.15, "heat_carriers": {"median_free_path_nm": 7.6, "median_speed_km_per_s": 2.8, "median_lifetime_ps": 2.3, "percent_of_heat_capacity_that_carries_half_the_heat": 1.1}, "frequency_below_which_heat_is_carried_cm-1": {"50%": 74, "90%": 388}, "percent_of_heat_by_frequency_cm-1": {"0 to 100": 64, "100 to 200": 16, "200 to 300": 5, "300 to 400": 5, "400 to 500": 3, "500 to 600": 1, "600 to 700": 3, "over 700": 3}, "percent_of_heat_by_branch": {"1": 15, "2": 28, "3": 24, "4": 2, "5": 2, "6": 3, "7 to 36": 26}, "modes_that_carry_the_most_heat": [{"branch": 3, "at": "q = (1/7, 0, 0)", "equivalent_wavevectors": 2, "frequency_cm-1": 57, "speed_km_per_s": 6.2, "lifetime_ps": 12, "percent_of_heat": 3.2}, {"branch": 3, "at": "q = (0, 1/5, 0)", "equivalent_wavevectors": 2, "frequency_cm-1": 35, "speed_km_per_s": 5.7, "lifetime_ps": 16, "percent_of_heat": 2.8}, {"branch": 3, "at": "q = (0, 0, 1/11)", "equivalent_wavevectors": 2, "frequency_cm-1": 49, "speed_km_per_s": 6.0, "lifetime_ps": 9.9, "percent_of_heat": 2.5}, {"branch": 2, "at": "q = (1/7, 0, −1/11)", "equivalent_wavevectors": 2, "frequency_cm-1": 27, "speed_km_per_s": 3.8, "lifetime_ps": 27, "percent_of_heat": 2.4}, {"branch": 3, "at": "q = (1/7, 1/5, 0)", "equivalent_wavevectors": 4, "frequency_cm-1": 63, "speed_km_per_s": 5.7, "lifetime_ps": 6.0, "percent_of_heat": 2.1}, {"branch": 2, "at": "q = (0, 0, 1/11)", "equivalent_wavevectors": 2, "frequency_cm-1": 26, "speed_km_per_s": 3.8, "lifetime_ps": 19, "percent_of_heat": 1.9}, {"branch": 2, "at": "q = (1/7, 1/5, −1/11)", "equivalent_wavevectors": 4, "frequency_cm-1": 31, "speed_km_per_s": 3.5, "lifetime_ps": 14, "percent_of_heat": 1.8}, {"branch": 2, "at": "q = (1/7, 1/5, 0)", "equivalent_wavevectors": 4, "frequency_cm-1": 37, "speed_km_per_s": 3.5, "lifetime_ps": 13, "percent_of_heat": 1.7}], "heat_capacity_weighted_anharmonic_linewidth_percent_of_frequency": 5.1, "cubic_forces_at_classical_thermal_displacements_percent_of_harmonic": 20, "four_phonon_percent_of_heat_carrying_phonons_scattering": 14, "tunnelling_percent_of_conductivity": 22}, "structure": {"cell": {"a": 7.057, "b": 10.915, "c": 5.078, "beta": 131.96}, "sites": [["Ho", "4e", 0, 0.1283, 0.25], ["Nb", "4e", 0, 0.6088, 0.25], ["O", "8f", 0.162, 0.2888, 0.662], ["O", "8f", 0.2484, 0.4677, 0.2034]], "relaxed_in": "r²SCAN", "starting_structure": "a calculated one from the Materials Project"}, "ground_state": {"method": "r²SCAN", "program": "our DFT code", "energy_above_hull_meV_per_atom": 0, "magnetic_order_without_4f_moments": "none"}, "notes_on_the_results": {"notes": ["The conductivity would be 14% higher without four-phonon scattering, and 1% lower in the relaxation-time approximation.", "Our own correction for the longest sound waves, which phono3py's mesh samples poorly, gives 10% of the conductivity.", "The grains' walls are taken to scatter every phonon. The conductivity in grains includes 0.60 W/(m K) of tunnelling, which was calculated again with the walls' scattering added to the modes' widths. The values by axis within one grain include tunnelling.", "Tunnelling isn't calculated again for the mean values without four-phonon scattering and with one isotope of each element, but is held at 0.60 W/(m K).", "By the fitted force constants, the lowest optical mode at Γ is 118 cm⁻¹, moving the atoms mostly along a, with 83% of its kinetic energy on Ho and 15% on Nb; and the lowest mode of the waves that double the cell, at the zone-boundary point q = (1, 0, 0) ≡ (0, 1, 0), is 65 cm⁻¹, with 44% of its kinetic energy on Ho, 33% on Nb and 23% on O (19% on O2). A mode can be low because its atoms are heavy, so these shares needn't show which atom is held most loosely.", "At 600 K its phonons are strongly damped. Heat then also shifts their frequencies, which is left out, and can change the value by a third or more.", "A separate calculation of its harmonic spectrum, by frozen waves, found no imaginary mode at its own wavevectors."]}, "run_times": {"this_property": ["Drawing of randomly displaced supercells: 1 s on 4 vCPUs (Intel Xeon).", "Our DFT code, r²SCAN single point, 108 runs: from 10 s (36 atoms, 4 k-points) to 35 s (60 atoms, 6 k-points) on 4 vCPUs (AMD EPYC), summing to 39 min.", "Our DFT code, r²SCAN single point, 14 runs (60 atoms): from 10 s (2×2×2 k-mesh) to 18 s (12 k-points) on 16 vCPUs, summing to 3.2 min.", "Our DFT code, r²SCAN DFPT permittivity and Born charges with their ground state (12 atoms, 75 k-points, 144-point k-mesh for the field's response in a reduced basis, 672-point k-mesh for the sum of the electric susceptibility): 2.8 min on 16 vCPUs (Intel Xeon).", "phono3py and FourPhonon, phonon Boltzmann transport with three-phonon scattering and randomly sampled four-phonon processes, after a fit of force constants to given forces (12 atoms, 770 three-phonon q-points): 8.6 min on 16 vCPUs (AMD EPYC).", "Together these used 6.5 vCPU-hours."]}}